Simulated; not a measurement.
{"formula": "C2H6N2O", "space_group": "P2_1/c", "property": "band gap", "method": {"name": "HSE06, without phonons or spin–orbit coupling, but for the values that name the coupling", "program": "dft", "known_error": "In our tests on crystals of molecules or rare-gas atoms, HSE06's gap was 2 to 4.6 eV narrower than our G₀W₀'s and 3.8 narrower than one measured band gap, though 0.3 above one edge of absorption."}, "notes": ["Coordinates of k are in the reciprocal axes of the conventional cell."], "caution": "The crystal's structure or ground state is in some doubt; see the notes after the results.", "values": {"band_gap_eV": 6.65, "gap_type": "indirect", "valence_top_at": "zone-boundary point k = (0.5, 0, 0)", "conduction_bottom_at": "Γ", "least_direct_gap_eV": 6.76, "least_direct_gap_at": "Γ", "band_gap_with_spin_orbit_eV": 6.65}, "structure": {"cell": {"a": 4.641, "b": 7.09, "c": 10.23, "beta": 88.78}, "sites": [["C", "4e", 0.1633, -0.0204, 0.1485], ["C", "4e", 0.1998, 0.6679, 0.0447], ["H", "4e", -0.0298, 0.665, 0.068], ["H", "4e", 0.2272, 0.8324, 0.4382], ["H", "4e", 0.2113, 0.2603, 0.7319], ["H", "4e", 0.2972, 0.5407, 0.0847], ["H", "4e", 0.4694, 0.6264, 0.3133], ["H", "4e", 0.5381, 0.6428, 0.59], ["O", "4e", 0.1051, 0.4708, 0.3381], ["N", "4e", 0.3235, 0.6661, 0.6021], ["N", "4e", 0.3134, 0.1364, 0.1803]], "relaxed_in": "r²SCAN+rVV10", "starting_structure": "a measured one from the Crystallography Open Database"}, "ground_state": {"method": "r²SCAN+rVV10", "program": "dft", "energy_above_hull_meV_per_atom": 64, "band_gap_eV": 5.55, "magnetic_order": "none"}, "notes_on_the_results": {"notes": ["Spin–orbit coupling doesn't change the gap in r²SCAN on this structure, and so is taken not to change HSE06's.", "The remaining notes are on the crystal's structure and ground state.", "The crystal's relaxation moved far from the starting structure.", "Its volume ends 14% smaller and its cell's c ends 21% shorter than in the measured structure from which it began. The calculation leaves out thermal and zero-point expansion."]}, "run_times": {"this_property": ["HSE06 single point with band energies (44 atoms, 16 k-points, bands at 4 k-points): 10 s on 16 vCPUs (Intel Xeon 6975P-C).", "r²SCAN single point, 2 runs (44 atoms): 12 s (30 k-points) and 23 s (112 k-points) on 4 vCPUs (Intel Xeon).", "r²SCAN single point with band energies, 2 runs (44 atoms, 30 k-points): 9 s (bands at 10 k-points) and 17 s (bands at 70 k-points) on 4 vCPUs.", "r²SCAN+SOC single point with band energies (44 atoms, 30 k-points, with a search for the band edges over many further k-points): 19 s on 16 vCPUs (Intel Xeon).", "Together these used 12 vCPU-minutes.", "Of these, the runs added for a study of the band edges with spin–orbit coupling (methods run: r²SCAN, r²SCAN+SOC) used 9.1 vCPU-minutes.", "A calculation may also rest on runs that weren't added for it."]}}